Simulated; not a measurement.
{"formula": "LiMo2O5(AsO4)", "space_group": "Pmmn", "property": "band gap under pressure", "method": {"name": "r²SCAN, from cells of slightly less and more volume with the shape and atoms relaxed, at 0 K", "program": "dft", "known_error": "In our tests of r²SCAN on nine mostly stiff crystals without moments, the gap's dE/d ln V was on average 1.0 eV from the measured one and its dE/dP 7 meV per GPa, though a soft crystal's error per GPa can be many times that."}, "notes": ["The remaining notes are on the crystal's structure and ground state.", "In a wide-gap oxide of Ti, V, Nb, Ta, Mo or W, the gap in r²SCAN is typically 0 to 15% below the measured edge of absorption, by our tests."], "caution": "Some of these results are doubtful; see the notes after them.", "values": {"gap_slope_with_pressure_meV_per_GPa": 11.9, "gap_slope_with_log_volume_eV": -0.67, "least_direct_gap_slope_with_log_volume_eV": -0.2, "hydrostatic_bulk_modulus_GPa": 55.8}, "structure": {"origin_choice": 2, "cell": {"a": 5.462, "b": 7.585, "c": 8.892}, "sites": [["Li", "2a", 0.25, 0.25, 0.1082], ["Mo", "4e", 0.25, 0.0398, 0.7617], ["As", "2b", 0.25, 0.75, 0.4566], ["O", "2a", 0.25, 0.25, 0.883], ["O", "4e", 0.25, 0.562, 0.5592], ["O", "4f", 0.007, 0.25, 0.6459], ["O", "8g", 0.0055, 0.5683, 0.8348]], "relaxed_in": "r²SCAN", "starting_structure": "a measured one from the Crystallography Open Database"}, "ground_state": {"method": "r²SCAN", "program": "dft", "energy_above_hull_meV_per_atom": 19, "band_gap_eV": 3.1, "magnetic_order": "none"}, "notes_on_the_results": {"notes": ["With 2% less and more volume (steps of 0.02 in ln V), and the shape and atoms relaxed, the pressure changes by +1.19 and −1.04 GPa, which is a bulk modulus of 55.8 GPa. Each 1% of volume changes a by 0.24%, b by 0.20% and c by 0.56%.", "The r²SCAN gap changes by +11 meV when squeezed and by −16 meV when stretched, so dE/d ln V is −0.67 eV and dE/dP is 11.9 meV per GPa.", "The least direct gap changes by +2 meV when squeezed and by −6 meV when stretched, so its dE/d ln V is −0.20 eV and its dE/dP is 3.6 meV per GPa. The two sides differ, so that slope is rough.", "A slope of under 1 eV in the volume is within the method's error, so even its sign is unsure."]}, "run_times": {"this_property": ["r²SCAN relaxation in a fixed cell, 6 runs (26 atoms, 120 k-points): from 21 s (4 steps) to 41 s (7 steps) on 16 vCPUs (AMD EPYC), summing to 3.0 min.", "r²SCAN single point with band energies, 3 runs (26 atoms, 24 k-points): from 9 s (bands at 30 k-points) to 13 s (bands at 48 k-points) on 16 vCPUs (AMD EPYC), summing to 31 s.", "Together these used 56 vCPU-minutes."]}}